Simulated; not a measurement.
{"formula": "CuAl3P2Se2", "space_group": "P-4m2", "property": "point defect", "of": {"defect": "Al vacancy", "site": ["Al", "2f", 0.5, 0.5, 0.2558]}, "method": {"name": "r²SCAN supercell at one k-point, searched from several starting structures in PBEsol, corrected for its size, and set against HSE06's band edges", "program": "VASP 6.6.1, with our DFT code for the band edges and the permittivity, and pydefect 0.10.1 for the correction", "known_error": "This sort of defect wasn't checked systematically, but donors' levels deeper than 0.1 eV were 0.4 eV from measured ones on average, and anion vacancies' 0.6 eV, and localised holes were up to 0.8 eV too deep; formation energies were 0.5 eV off for Schottky and Frenkel pairs, nearly all in halides, and a like calculation of neutral oxygen vacancies was 0.8 eV off."}, "notes": ["At a charge of −1 or above, the vacancy's holes can bond the anions around it in many ways. So further starting structures brought those anions together, or moved one towards the empty site. The most promising new structures, if any, were also relaxed in r²SCAN, and count where it finds them clearly lower. A still lower one isn't ruled out.", "The remaining notes are on the crystal's structure and ground state.", "r²SCAN puts Cu's and Ag's filled d levels too high, so such a compound's gap is typically 0.6 to 1.1 eV too narrow, and can close."], "caution": "Some of these results are doubtful; see the notes after them.", "values": {"host_band_gap_eV": 1.91, "stable_charges": [-1, -2, -3], "further_charges_may_be_stable": true, "transition_levels": [{"charges": "-1/-2", "above_valence_band_eV": null, "below_conduction_band_eV": null}, {"charges": "-2/-3", "above_valence_band_eV": 1.12, "below_conduction_band_eV": 0.78}], "formation_energy_with_fermi_level_at_valence_band_top_eV": {"-1": null, "-2": 4.91, "-3": 6.04}, "formation_energy_with_fermi_level_in_mid_gap_eV": 3.01, "growth_for_these_energies": {"favours_the_defect": "most", "chemical_potentials_from_elements_at_0_K_eV": {"Al": -1.28}, "in_equilibrium_with": ["the phases into which the crystal would decompose, in its place", "solid AlP from the Materials Project", "solid CuAlSe₂ from the Materials Project", "solid CuP₂ from the Materials Project", "solid CuAl₅Se₈ (structure by analogy)"]}, "opposite_growth": {"chemical_potentials_from_elements_at_0_K_eV": {"Al": -1.03}, "in_equilibrium_with": ["the phases into which the crystal would decompose, in its place", "elemental Cu", "solid CuAlSe₂ from the Materials Project", "solid CuAl₅Se₈ (structure by analogy)"], "adds_to_formation_energy_eV": 0.25}, "unpaired_electrons": {"-2": 1, "-3": 0}}, "structure": {"cell": {"a": 3.891, "c": 11.126}, "sites": [["Cu", "1a", 0, 0, 0], ["Al", "1d", 0, 0, 0.5], ["Al", "2f", 0.5, 0.5, 0.2558], ["P", "2g", 0, 0.5, 0.3773], ["Se", "2g", 0, 0.5, 0.8731]], "relaxed_in": "r²SCAN", "starting_structure": "a calculated one, made by putting other elements into a structure from the Materials Project or the Crystallography Open Database and relaxing it with the learned potential PET-OMat"}, "ground_state": {"method": "r²SCAN", "program": "our DFT code", "energy_above_hull_meV_per_atom": 6, "magnetic_order": "none"}, "notes_on_the_results": {"notes": ["Charges from +3 to −3 were calculated, in a supercell of 64 atoms whose images lie 11.0 Å apart. There, at one mean-value k-point, away from Γ, VASP relaxed 21 defect structures with PBEsol, and then, with r²SCAN, the best at each charge that the defect held. A relaxation stops, often at its first step in the second functional, once it is predicted to gain under 4 meV more in the first or 8 meV in the second, and that gain is counted. One that runs out of steps may have up to 50 meV left. The size correction (after Kumagai and Oba) uses a static permittivity of 9.1 to 9.2 by axis. Of two sites it is on the one that is lowest at a charge of −3, by 0.09 eV in PBEsol. Its other charges were started only there, and on another site its levels may differ.", "Aligned by the mean electrostatic potential, HSE06's valence-band top lies 0.67 eV below r²SCAN's, and its conduction-band bottom 0.03 eV above r²SCAN's, whose gap is 1.20 eV with the supercell's settings. Unless it is said below, a deep level stays put while those edges move, so its depth changes by that edge's shift.", "The level (−1/−2) isn't given: a further hole may well be held like the one before it, but this method can't show how deeply. At the level (−2/−3) the hole is localised on and around one Cu (one with 4 Se neighbours), though it is at the point of spreading. Its energy is taken from the orbital that it empties, in the distorted cell with that orbital filled, since r²SCAN would spread it out, and moves with the valence-band top from r²SCAN to HSE06. In our tests holes that spread this far over their neighbours came out 0.2 to 0.3 eV too deep in a cell of the usual size. It isn't known whether the defect can turn positive.", "At a charge of −3, its 2 nearest P (at first 2.37 Å away) move about 0.15 Å inwards, and its 2 nearest Se (at first 2.42 Å away) move about 0.05 Å inwards. At a charge of −2 the defect has the localised hole. 27% of its orbital is on one Cu, with 20% on one Se and 19% on another Cu nearby. The first Cu's 4 bonds to Se, of 2.37 to 2.46 Å, change by between −0.03 and +0.02 Å.", "These energies put the crystal 6 meV per atom above its competing phases of other formulas, which is within the functional's error, so it is taken as level with them, which narrows the chemical potentials' range or fixes them.", "The following capture's numbers are only for information, and aren't settled, since the carrier is loosely trapped, and in GaN such a one's emission came out 0.8 eV too low. At a charge of −2 the defect can capture an electron from the conduction-band bottom, which frees 0.78 eV. The atoms then move, by 2.0 amu^½ Å in mass-weighted distance, and give 0.20 eV to phonons, so the emission peaks at 0.58 eV. Of that relaxation, 0.06 eV is the correction for the cell's size, mostly for the ions' polarisation beyond it. The motion and its forces are only those within the cell. By the forces that set off that motion, the phonons' mean energy is 37 meV, and so the Huang–Rhys factor is 5.4. That makes the band 0.20 eV wide at half its height in the cold, and 0.26 eV at 300 K. The two states' parabolas cross 0.43 eV up, which is the classical barrier to capture without light. Any error in HSE06's gap passes into these energies.", "These further numbers aren't settled. States at a charge of +1, 0 and −1 aren't counted, since this method can't put a further, loosely held hole on the same footing as the trapped first one. If they are counted, then by r²SCAN's own states, at +1, 0, −1, −2 and −3, without the trapped one, the metastable (0/−1) lies 0.47 eV above the valence-band top, (+1/−1) lies 0.50 eV above the valence-band top, (−1/−3) lies 0.87 eV above the valence-band top and the metastable (−1/−2) lies 0.95 eV below the conduction-band bottom. A carrier in a wide orbital is counted from its band edge there, and moves with it from r²SCAN to HSE06. The energy of so spread a hole depends on the cell. At its one k-point, the perfect crystal's highest filled level lies 0.06 eV below the valence-band top.", "With the Fermi level at the conduction-band bottom, Cu on Al's site and a distant vacancy of Cu together cost 2.3 eV less, so there this vacancy may turn into such a pair. Whether a charge more positive than −1 is stable isn't known, since that turns on an energy that this method can't give.", "These numbers aren't settled, and are only for information. With the Fermi level at the valence-band top, the formation energy came out at 4.48 eV or less at a charge of 0 and 4.66 eV or less at −1. A bound isn't a run's energy, but that of the next charge with a weakly bound carrier added.", "The size correction reaches 2.1 eV, so the energy at a charge of −3 is less sure."]}, "run_times": {"this_property": ["Our DFT code, r²SCAN single point (8 atoms, 50 k-points): 7 s on 4 vCPUs (AMD EPYC).", "Our DFT code, HSE06 single point with band energies (8 atoms, 147 k-points, bands at 3 k-points): 71 s on 16 vCPUs (AMD EPYC).", "Our DFT code, r²SCAN single point with band energies (8 atoms, 128 k-points, bands at 4 k-points): 8 s on 4 vCPUs (AMD EPYC).", "Our DFT code, r²SCAN DFPT Γ-point phonons, permittivity and Born charges with their ground state (8 atoms, 128 k-points, further k-points of its own for the field's response): 35 s on 16 vCPUs (AMD EPYC).", "pydefect, finite-size charge corrections, 27 runs: 2 to 3 s each on 4 vCPUs, summing to 61 s.", "Its runs, timed or not, include those on the perfect crystal, and any on an element, but not those behind its hull of competing phases."]}}